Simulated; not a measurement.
{"formula": "TlNiCl3", "space_group": "P6_3/mmc", "property": "magnetic ordering temperature, exchange couplings and magnons", "method": {"name": "r²SCAN+U (U = 2.4 eV on Ni) fit to collinear orders' energies, with a classical Monte Carlo", "program": "The DFT code and UppASD 6.0.2", "known_error": "On oxides and fluorides with a U it was mostly too low, and came within a quarter of the measured ordering temperature for 7 of 9 in our first test but only 1 of 11 in a second, where it gave 0.1 to 2 times the measured one, and it was far too high for a ferromagnetic iodide."}, "notes": ["These values belong to the calculated collinear order, which may well not be the real one, and another order would have others.", "The couplings are from the energies of collinear orders, with the relaxed crystal held. 11 runs were made, in cells of up to 20 atoms. The k-meshes have 24 to 64 points.", "The model leaves out anisotropy, which can hold a collinear order against a small gain.", "The Curie–Weiss temperature is much rougher than an ordering temperature, and can have the wrong sign where couplings compete.", "A coupling's neighbours are the number of such pairs that an atom of its first site has, on average.", "With the same couplings, quantum spins S would have mean-field and Curie–Weiss temperatures (S + 1)/S times as large as these classical ones.", "With a U the couplings and magnons may still be too strong. Classical spins order too low, which can hide that in the temperature.", "The values leave out spin–orbit coupling.", "The remaining notes are on the crystal's structure and ground state.", "In our tests on five chlorides and bromides, the gap in r²SCAN with a U was up to 1.5 eV too narrow.", "r²SCAN+U can choose the wrong magnetic order, or give one to a crystal that really has none."], "caution": "Some of these results are doubtful; see the notes after them.", "values": {"neel_temperature_K": null, "mean_field_temperature_K": null, "curie_weiss_temperature_K": -31, "model_keeps_the_order": false, "magnon_bandwidth_meV": null, "mean_spins_with_what_they_induce_μB": {"Ni": 2.0}, "chief_couplings": [{"pair": "Ni–Ni", "distance_Å": 2.94, "neighbours": 2, "spins": "opposed", "J_meV": -2.59}, {"pair": "Ni–Ni", "distance_Å": 5.88, "neighbours": 2, "spins": "parallel", "J_meV": 0.09}, {"pair": "Ni–Ni", "distance_Å": 6.89, "neighbours": 6, "spins": "67% opposed", "J_meV": -0.39}, {"pair": "Ni–Ni", "distance_Å": 7.49, "neighbours": 12, "spins": "33% opposed", "J_meV": -0.06}]}, "structure": {"cell": {"a": 6.886, "c": 5.883}, "sites": [["Tl", "2c", "1/3", "2/3", 0.25], ["Ni", "2a", 0, 0, 0], ["Cl", "6h", 0.84, 0.68, 0.25]], "relaxed_in": "r²SCAN+U (U = 2.4 eV on Ni)", "starting_structure": "a calculated one from the Materials Project"}, "ground_state": {"method": "r²SCAN+U", "program": "dft", "energy_above_hull_meV_per_atom": 0, "magnetic_order": "antiferromagnetic"}, "notes_on_the_results": {"notes": ["They are fitted to E = −Σ J e·e over pairs of unit vectors, so a positive J favours parallel spins. There are 4 couplings, out to 7.5 Å, which take in those of longer bonds. The fit misses the energies by 0.03 meV per spin, where those energies span 7.0 meV per spin.", "All of one atom's couplings add up to: Ni +5.88 meV. In such a sum each counts as positive where it favours this order. In the model, parallel spins lie 7.0 meV per spin above this order, with the structure held.", "Cooled in UppASD, the model ends in a spiral or canted state, 0.13 meV per spin below this order. That gain is 4.3% of the cooled state's energy. In that state the Ni–Ni pairs at 6.89 Å that are parallel in this order have a mean cosine of −0.50, and the Ni–Ni pairs at 6.89 Å that are opposed in this order have a mean cosine of −0.50.", "In a classical Monte Carlo (UppASD) the cooled state orders at 9.1 K, against 24 K in mean field. Since that state isn't the collinear order that was calculated, neither of its temperatures is given as a value."]}, "run_times": {"this_property": ["r²SCAN+U single point, 11 runs (spin-polarised): from 9 s (10 atoms, 4×4×4 k-mesh) to 44 s (20 atoms, 24 k-points) on 4 vCPUs, summing to 3.6 min.", "UppASD, classical Heisenberg Monte Carlo temperature scan with the model's ground state (4 spins and 44 couplings per cell, supercells of some thousands of spins): 17 s on 16 vCPUs (Intel Xeon).", "Together these used 19 vCPU-minutes."]}}